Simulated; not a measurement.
{"material": "amorphous Y₂O₃ on 4H-SiC", "family": "amorphous insulators on GaN and silicon carbide", "design": {"channel": "4H-SiC", "host": "Y", "guest": null, "share": 0.3, "nitrogen": 0}, "what": "one cell of amorphous Y₂O₃", "formula": "Y40O60", "method": "Quenched from the melt with the learned potential PET-MAD, which also gave the vibrations, and relaxed with its cell in r²SCAN (our DFT code). The gap with vibrations is from one snapshot, so its difference from the gap at rest is noisy. A gap is at Γ. It passes over one filled level for every 20 anions, and up to as many empty ones that are spread over fewer than ten atoms. The optical permittivity is from r²SCAN in VASP.", "check_against_measurements": {"summary": "Barriers for holes were compared with 18 photoemission values from three groups, mostly of simple oxides on GaN. A change of insulator within one group's values was 0.63 eV off, against 1.03 eV for predicting no change, but among the metal oxides alone it was hardly better than predicting no change. Barriers for electrons failed the same check (1.6 eV off, no better than no change), and oxynitrides, the interface's own dipole and the other properties are unchecked.", "properties": {"barrier for holes": {"bar": "missed, with an error in a change of 0.63 eV, where 0.5 was allowed and predicting no change gives 1.03", "least_change_taken_as_resolved": "0.65 eV"}}, "failed": {"barrier for electrons": "an error in a change of 1.63 eV, against a bar of 0.50 and 1.60 for predicting no change"}}, "caveats": ["The hybrid's gaps of these glasses can miss those of real films by about 2 eV either way. Silica's is 9.9 eV against a measured 8.9 (Afanas'ev and Stesmans, 2000), and MgO's barriers on GaN are 2.3 eV for holes and 0.1 for electrons, against a measured 1.2 and 2.8 (Supardan and colleagues, 2019)."], "caution": "Some of these results are doubtful; see the notes after them.", "quench_ps": 13.8, "partly_crystallised": false, "density_g_cm3": 4.94, "optical_permittivity_zz": 3.743, "gap_ev": {"r2scan": 3.776, "hse06": 4.78, "dielectric_dependent_pbe0": 5.66, "dielectric_dependent_pbe0_with_vibrations": 5.608}, "cations": {"Y": {"anions_around": 6.0, "median_bond_angstrom": 2.277}}, "largest_force_left_ev_angstrom": 0.049, "structure_from_learned_potential": {"lattice_angstrom": [[11.614, 0.0, 0.0], [0.0, 11.614, 0.0], [0.0, 0.0, 11.614]], "sites_fractional": [["Y", 0.0094, 0.0245, 0.4204], ["Y", 0.9835, 0.8331, 0.1918], ["Y", 0.3676, 0.3149, 0.5834], ["Y", 0.1972, 0.7498, 0.0036], ["Y", 0.1325, 0.3838, 0.0697], ["O", 0.4671, 0.417, 0.2906], ["O", 0.6458, 0.942, 0.7882], ["Y", 0.6979, 0.5687, 0.8978], ["O", 0.0681, 0.4317, 0.7526], ["O", 0.8489, 0.2395, 0.2], ["O", 0.3715, 0.9228, 0.4808], ["O", 0.4432, 0.4957, 0.8528], ["O", 0.0761, 0.4042, 0.2454], ["Y", 0.4886, 0.5571, 0.6809], ["O", 0.8304, 0.7495, 0.2593], ["O", 0.3612, 0.9264, 0.2362], ["O", 0.069, 0.6388, 0.625], ["O", 0.3783, 0.2709, 0.773], ["Y", 0.7885, 0.0996, 0.8259], ["O", 0.0177, 0.01, 0.2214], ["Y", 0.7194, 0.8591, 0.3821], ["O", 0.2993, 0.4894, 0.6573], ["Y", 0.4359, 0.5581, 0.0334], ["O", 0.0002, 0.2145, 0.401], ["Y", 0.4327, 0.0551, 0.3527], ["O", 0.826, 0.0098, 0.4085], ["Y", 0.7292, 0.3149, 0.641], ["Y", 0.6142, 0.0707, 0.0721], ["O", 0.7369, 0.2956, 0.4498], ["O", 0.6051, 0.6663, 0.0456], ["O", 0.3781, 0.7391, 0.9705], ["O", 0.4579, 0.1686, 0.9922], ["O", 0.6085, 0.6935, 0.7721], ["Y", 0.224, 0.8502, 0.3662], ["O", 0.5641, 0.4104, 0.0326], ["Y", 0.4393, 0.2952, 0.1465], ["Y", 0.4742, 0.7685, 0.4923], ["Y", 0.9464, 0.1242, 0.0911], ["O", 0.5459, 0.3877, 0.587], ["O", 0.313, 0.4118, 0.0596], ["Y", 0.2203, 0.7518, 0.6407], ["O", 0.9679, 0.1163, 0.9042], ["O", 0.6779, 0.4266, 0.7838], ["O", 0.1676, 0.8193, 0.1767], ["O", 0.2553, 0.3974, 0.4319], ["Y", 0.0194, 0.6133, 0.813], ["Y", 0.0542, 0.2324, 0.7615], ["Y", 0.1227, 0.4495, 0.5713], ["O", 0.4073, 0.7371, 0.6718], ["O", 0.1975, 0.0565, 0.3849], ["Y", 0.7353, 0.1518, 0.3297], ["O", 0.8739, 0.2156, 0.7038], ["O", 0.7418, 0.4631, 0.2789], ["Y", 0.5464, 0.3038, 0.8654], ["O", 0.2072, 0.9745, 0.9798], ["O", 0.1393, 0.7701, 0.8165], ["O", 0.2781, 0.697, 0.4542], ["O", 0.1582, 0.0704, 0.7546], ["O", 0.8018, 0.5183, 0.0481], ["Y", 0.7279, 0.3493, 0.1008], ["Y", 0.3444, 0.5472, 0.3499], ["Y", 0.9137, 0.3724, 0.3388], ["O", 0.9808, 0.8178, 0.0007], ["O", 0.7962, 0.9986, 0.0516], ["O", 0.4273, 0.1436, 0.5272], ["O", 0.8711, 0.9179, 0.7964], ["Y", 0.304, 0.1208, 0.8781], ["Y", 0.8006, 0.8414, 0.9535], ["Y", 0.9603, 0.6792, 0.4734], ["Y", 0.7171, 0.624, 0.1911], ["O", 0.839, 0.6785, 0.8291], ["O", 0.0338, 0.8219, 0.3769], ["O", 0.1223, 0.2004, 0.1346], ["O", 0.3349, 0.1738, 0.2424], ["O", 0.6333, 0.1815, 0.7262], ["O", 0.1753, 0.2754, 0.9053], ["O", 0.3925, 0.993, 0.7519], ["O", 0.5568, 0.9043, 0.0139], ["O", 0.6093, 0.0074, 0.2885], ["Y", 0.2121, 0.0294, 0.1603], ["Y", 0.476, 0.801, 0.1528], ["Y", 0.4853, 0.8332, 0.8436], ["Y", 0.1713, 0.2537, 0.3315], ["O", 0.1789, 0.25, 0.6011], ["O", 0.3674, 0.644, 0.1903], ["O", 0.1406, 0.905, 0.5649], ["O", 0.9661, 0.4927, 0.4687], ["O", 0.7071, 0.2098, 0.9643], ["O", 0.1432, 0.5613, 0.955], ["Y", 0.0568, 0.9452, 0.8507], ["Y", 0.2534, 0.0514, 0.5897], ["O", 0.6093, 0.223, 0.2003], ["Y", 0.2637, 0.4275, 0.8353], ["Y", 0.6023, 0.4351, 0.4079], ["Y", 0.5413, 0.0366, 0.6496], ["Y", 0.7422, 0.8038, 0.6893], ["O", 0.6148, 0.8869, 0.5491], ["O", 0.4957, 0.5817, 0.476], ["O", 0.8014, 0.7441, 0.5236], ["O", 0.5837, 0.746, 0.3044]]}, "structure_after_r2scan": {"lattice_angstrom": [[11.612, 0.337, 0.491], [0.337, 11.677, -0.746], [0.491, -0.746, 11.275]], "sites_fractional": [["Y", 0.985, 0.9869, 0.5143], ["Y", 0.9926, 0.9051, 0.2076], ["Y", 0.3603, 0.3156, 0.5476], ["Y", 0.2029, 0.7339, 0.9923], ["Y", 0.171, 0.3846, 0.0934], ["O", 0.4474, 0.3531, 0.363], ["O", 0.6307, 0.9642, 0.7982], ["Y", 0.6838, 0.5713, 0.882], ["O", 0.0469, 0.4592, 0.7817], ["O", 0.8288, 0.2505, 0.1728], ["O", 0.3608, 0.8958, 0.4544], ["O", 0.4905, 0.5038, 0.8555], ["O", 0.0455, 0.3204, 0.2146], ["Y", 0.4685, 0.5735, 0.6844], ["O", 0.8279, 0.797, 0.2052], ["O", 0.3838, 0.9229, 0.2207], ["O", 0.0277, 0.6344, 0.6266], ["O", 0.3801, 0.2776, 0.7932], ["Y", 0.7897, 0.0946, 0.8011], ["O", 0.0806, 0.0802, 0.2203], ["Y", 0.7429, 0.8702, 0.3929], ["O", 0.2832, 0.5227, 0.6592], ["Y", 0.4244, 0.5379, 0.0511], ["O", 0.9595, 0.3487, 0.4903], ["Y", 0.4534, 0.0515, 0.3424], ["O", 0.8687, 0.0098, 0.3686], ["Y", 0.7905, 0.2853, 0.5991], ["Y", 0.583, 0.0493, 0.0044], ["O", 0.7418, 0.285, 0.4159], ["O", 0.5949, 0.6196, 0.0667], ["O", 0.3919, 0.7551, 0.9718], ["O", 0.4096, 0.0201, 0.9732], ["O", 0.6013, 0.696, 0.7555], ["Y", 0.2487, 0.8123, 0.3199], ["O", 0.5264, 0.3693, 0.0436], ["Y", 0.4203, 0.2749, 0.1792], ["Y", 0.4923, 0.7634, 0.4743], ["Y", 0.9899, 0.1546, 0.0791], ["O", 0.5283, 0.3905, 0.6047], ["O", 0.319, 0.4418, 0.1821], ["Y", 0.2102, 0.7194, 0.6313], ["O", 0.9358, 0.1558, 0.897], ["O", 0.7288, 0.4032, 0.7643], ["O", 0.1794, 0.8513, 0.1537], ["O", 0.2183, 0.3887, 0.4299], ["Y", 0.9924, 0.6412, 0.8294], ["Y", 0.0372, 0.249, 0.7704], ["Y", 0.0915, 0.4473, 0.5813], ["O", 0.3894, 0.7505, 0.6649], ["O", 0.1316, 0.0821, 0.4717], ["Y", 0.7475, 0.1209, 0.2795], ["O", 0.9072, 0.1476, 0.6506], ["O", 0.7006, 0.4554, 0.2572], ["Y", 0.5592, 0.3186, 0.8147], ["O", 0.1469, 0.0214, 0.9741], ["O", 0.1445, 0.7611, 0.8171], ["O", 0.196, 0.6635, 0.4336], ["O", 0.1517, 0.0951, 0.7551], ["O", 0.7982, 0.5011, 0.0239], ["Y", 0.7156, 0.3489, 0.0697], ["Y", 0.3286, 0.5257, 0.3612], ["Y", 0.8811, 0.3884, 0.3187], ["O", 0.0002, 0.7625, 0.0083], ["O", 0.8677, 0.0133, 0.1088], ["O", 0.409, 0.1331, 0.5292], ["O", 0.8719, 0.9195, 0.8207], ["Y", 0.2877, 0.1385, 0.8792], ["Y", 0.8237, 0.8463, 0.0105], ["Y", 0.9916, 0.6933, 0.4501], ["Y", 0.7512, 0.6199, 0.196], ["O", 0.8128, 0.698, 0.8497], ["O", 0.0532, 0.8392, 0.3679], ["O", 0.2784, 0.2214, 0.0728], ["O", 0.3114, 0.1573, 0.2863], ["O", 0.6618, 0.1751, 0.68], ["O", 0.1447, 0.2999, 0.9179], ["O", 0.3911, 0.003, 0.7275], ["O", 0.635, 0.8802, 0.0399], ["O", 0.6266, 0.0271, 0.4066], ["Y", 0.2597, 0.0252, 0.1269], ["Y", 0.5078, 0.7862, 0.1374], ["Y", 0.4606, 0.8546, 0.8211], ["Y", 0.1326, 0.2178, 0.3584], ["O", 0.1888, 0.2991, 0.6461], ["O", 0.3754, 0.67, 0.2362], ["O", 0.1201, 0.8919, 0.6208], ["O", 0.891, 0.5791, 0.3364], ["O", 0.6689, 0.1961, 0.9348], ["O", 0.2314, 0.5407, 0.9874], ["Y", 0.0618, 0.9498, 0.8206], ["Y", 0.2581, 0.0289, 0.5908], ["O", 0.5695, 0.1364, 0.1951], ["Y", 0.2422, 0.4216, 0.8133], ["Y", 0.5967, 0.4206, 0.4199], ["Y", 0.5503, 0.0421, 0.6195], ["Y", 0.7443, 0.8099, 0.7098], ["O", 0.6208, 0.8576, 0.5646], ["O", 0.4817, 0.579, 0.4731], ["O", 0.8603, 0.8286, 0.5388], ["O", 0.6116, 0.7552, 0.3082]]}, "notes_on_the_results": {"known_limit": "Against 12 measured cases on GaN and SiC, ten of this method's conduction edges were within about 0.8 eV, as often high as low. MgO's was about 3 eV too low, and that of an oxide of Al and Ti 1.5 eV too high. So a change in the barrier for electrons between insulators was no better than predicting none. "}, "run_times": ["r²SCAN and HSE06 on the channel's crystal in our DFT code (8 atoms): 8 s on 16 vCPUs (Intel Xeon).", "melt, quench and vibrations of the glass with PET-MAD, 6 runs (100 atoms): 794 to 1,457 s each on 4 vCPUs (AMD EPYC, Intel Xeon).", "r²SCAN relaxation of the glass in our DFT code, 6 runs (100 atoms): 71 to 793 s each on 16 vCPUs (AMD EPYC, Intel Xeon).", "levels of the glass in our DFT code, once with HSE06 and twice with dielectric-dependent PBE0, 6 runs (100 atoms): 268 to 374 s each on 16 vCPUs (AMD EPYC, Intel Xeon).", "melt and quench of the insulator on the channel with PET-MAD, 10 runs (270 atoms): 804 to 2,612 s each on 16 vCPUs (AMD EPYC, Intel Xeon).", "r²SCAN relaxation of the stack in our DFT code, 10 runs (366 atoms): 204 to 384 s each on 16 vCPUs (AMD EPYC, Intel Xeon)."]}